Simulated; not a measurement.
{"formula": "NaAgF6", "space_group": "R-3", "property": "elastic stiffness", "method": {"name": "r²SCAN, from the stresses under strains of about 1% with the atoms relaxed, at 0 K", "program": "dft", "known_error": "In our tests of r²SCAN on semiconductors and insulators without moments, the bulk modulus was typically 6% from the measured one (167 crystals), and the shear modulus 4%, mostly too high (57)."}, "notes": ["The constants are the independent ones, in Voigt's notation, with x along a and y in the plane of a and b.", "The first three moduli are a polycrystal's, as Hill's means of Reuss's and Voigt's bounds, and they give the sound speeds and the Debye temperature. The hydrostatic bulk modulus is a single crystal's, in the limit of zero pressure. The minimum conductivity is Cahill's estimate of what vibrations alone would carry in the same solid fully disordered, at high temperature, and isn't the crystal's.", "An elastically stable crystal can still have unstable vibrations.", "The remaining notes are on the crystal's structure and ground state.", "In our tests on oxides and fluorides of Cu or Ag that is beyond divalent, the gap in r²SCAN was typically 45 to 65% narrower than HSE06's, which may itself be too wide."], "caution": "Some of these results are doubtful; see the notes after them.", "structure": {"cell": {"a": 5.122, "c": 14.635}, "sites": [["Na", "3a", 0, 0, 0], ["Ag", "3b", 0, 0, 0.5], ["F", "18f", 0.0231, 0.3787, 0.0913]], "relaxed_in": "r²SCAN", "starting_structure": "a calculated one from the Alexandria database"}, "values": {"bulk_modulus_GPa": 18.8, "shear_modulus_GPa": 9.7, "young_modulus_GPa": 24.8, "poisson_ratio": 0.28, "elastically_stable": true, "elastic_constants_GPa": {"C11": 30.3, "C12": 8.3, "C13": 15.3, "C33": 33.4, "C44": 16.8, "C14": -6.9, "C15": 6.6}, "density_g_per_cm3": 3.67, "hydrostatic_bulk_modulus_GPa": 18.6, "bulk_modulus_bounds_GPa": [18.6, 19.1], "shear_modulus_bounds_GPa": [6.8, 12.6], "universal_anisotropy_index": 4.3, "bulk_over_shear_modulus": 1.95, "young_moduli_along_x_y_z_GPa": [15.3, 15.3, 21.3], "longitudinal_sound_speed_km_per_s": 2.94, "transverse_sound_speed_km_per_s": 1.62, "mean_sound_speed_km_per_s": 1.81, "debye_temperature_K": 224, "minimum_lattice_thermal_conductivity_W_per_m_K": 0.6}, "ground_state": {"method": "r²SCAN", "program": "dft", "energy_above_hull_meV_per_atom": 0, "magnetic_order": "none"}, "notes_on_the_results": {"notes": ["The crystal is so anisotropic that its polycrystal's shear modulus, and what follows from that, is only a rough guide."]}, "run_times": {"this_property": ["r²SCAN relaxation in a fixed cell for the elastic constants, 4 runs (8 atoms, 196 k-points): from 6 s (4 steps) to 15 s (3 steps) on 16 vCPUs, summing to 44 s.", "r²SCAN relaxation in a fixed cell for the elastic constants (8 atoms, 196 k-points, 1 step): 10 s on 4 vCPUs (Intel Xeon).", "Together these used 12 vCPU-minutes."]}}